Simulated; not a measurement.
{"formula": "YAl3N4", "space_group": "Cm", "property": "Seebeck coefficient against doping and temperature", "of": {"carriers": "holes"}, "method": {"name": "Boltzmann equation at a constant relaxation time, on r²SCAN's bands with spin–orbit coupling", "program": "The DFT code and BoltzTraP2 26.3.1"}, "notes": ["BoltzTraP2 interpolated the bands from 273 k-points that symmetry leaves distinct, and misses further points near the edges by about 1 meV.", "Each mass is that of one parabolic band with as many holes and the same conductivity or Seebeck coefficient.", "While one sign of carrier conducts, the coefficient depends on how the relaxation time changes with energy, and not on its length. The second set of values has scattering in proportion to the density of states, which in doped crystals missed measurements by more, nearly always falling short, and sometimes had the wrong sign.", "Doping only moves the Fermi level in the static crystal's bands, which is crude at 10²¹ per cm³. Phonon drag and polarons are left out, and whether the crystal can be so doped or so heated isn't calculated.", "The remaining notes are on the crystal's structure and ground state.", "The gap in r²SCAN is typically 20 to 30% too narrow, by our tests."], "caution": "Some of these results are doubtful; see the notes after them.", "values": {"net_doping_per_cm3": [1e+18, 1e+19, 1e+20, 1e+21], "seebeck_coefficient_microvolt_per_K": {"300 K": [690, 492, 294, 102], "600 K": [749, 551, 352, 156], "900 K": [789, 591, 392, 197]}, "seebeck_coefficient_with_scattering_by_density_of_states_microvolt_per_K": {"300 K": [675, 477, 280, 91], "600 K": [729, 530, 332, 132], "900 K": [758, 559, 360, 160]}, "seebeck_coefficient_by_axis_microvolt_per_K": {"best conducting": {"300 K": [690, 492, 294, 101], "600 K": [745, 547, 348, 150], "900 K": [780, 581, 383, 186]}, "second": {"300 K": [690, 492, 293, 103], "600 K": [754, 556, 357, 164], "900 K": [799, 601, 403, 210]}, "third": {"300 K": [715, 518, 323, 148], "600 K": [824, 627, 429, 239], "900 K": [905, 708, 510, 317]}}, "conductivity_over_relaxation_time_1e18_per_ohm_m_s": {"300 K": [0.0093, 0.093, 0.93, 8.8], "600 K": [0.0083, 0.083, 0.82, 7.7], "900 K": [0.007, 0.07, 0.69, 6.4]}, "conductivity_over_relaxation_time_by_axis_1e18_per_ohm_m_s": {"best conducting": {"300 K": [0.018, 0.18, 1.8, 17], "600 K": [0.016, 0.16, 1.6, 15], "900 K": [0.013, 0.13, 1.3, 12]}, "second": {"300 K": [0.0094, 0.094, 0.94, 8.9], "600 K": [0.0085, 0.085, 0.84, 8.0], "900 K": [0.0074, 0.074, 0.73, 6.9]}, "third": {"300 K": [0.00022, 0.0022, 0.022, 0.27], "600 K": [0.00029, 0.003, 0.03, 0.34], "900 K": [0.00039, 0.0039, 0.04, 0.43]}}, "fermi_level_below_the_valence_band_top_eV": {"300 K": [-0.15, -0.09, -0.03, 0.06], "600 K": [-0.35, -0.23, -0.11, 0.04], "900 K": [-0.56, -0.39, -0.21, -0.01]}, "conductivity_mass_in_electron_masses": {"300 K": [3.0, 3.0, 3.0, 3.2], "600 K": [3.4, 3.4, 3.4, 3.7], "900 K": [4.0, 4.0, 4.1, 4.4]}, "seebeck_mass_in_electron_masses": {"300 K": [4.6, 4.6, 4.5, 3.7], "600 K": [3.6, 3.6, 3.6, 3.2], "900 K": [3.3, 3.3, 3.3, 3.1]}, "highest_power_factor_over_relaxation_time_1e10_W_per_m_K2_s": {"300 K": 11, "600 K": 19, "900 K": 25}, "doping_at_that_power_factor_per_cm3": {"300 K": 4e+20, "600 K": 8e+20, "900 K": 1e+21}, "seebeck_coefficient_at_that_power_factor_microvolt_per_K": {"300 K": 170, "600 K": 178, "900 K": 197}, "gap_of_these_bands_eV": 2.98}, "structure": {"cell": {"a": 11.845, "b": 3.27, "c": 5.734, "beta": 118.32}, "sites": [["Y", "2a", 0, 0, 0], ["Al", "2a", 0.236, 0, 0.8851], ["Al", "2a", 0.4981, 0, 0.4855], ["Al", "2a", 0.7509, 0, 0.4139], ["N", "2a", 0.0531, 0, 0.6809], ["N", "2a", 0.3038, 0, 0.2897], ["N", "2a", 0.5733, 0, 0.2668], ["N", "2a", 0.7878, 0, 0.784]], "relaxed_in": "r²SCAN", "starting_structure": "an ordered model of a disordered alloy, made by putting other elements into a structure from the Materials Project or the Crystallography Open Database and relaxing it with the learned potential PET-OMat"}, "ground_state": {"method": "r²SCAN", "program": "dft", "energy_above_hull_meV_per_atom": 276, "magnetic_order": "none"}, "notes_on_the_results": {"notes": ["The bands have a gap of 2.98 eV, against a gap of 2.99 eV without spin–orbit coupling.", "Within 0.3 eV of their top, the valence bands have maxima at the zone-boundary point k = (0.5, 0.5, −0.5) (one valley) and at the zone-boundary point k = (0, 0, 0.5) (one valley, 0.28 eV lower). Here k is in the reciprocal axes of the conventional cell. Valleys with a barrier of under 15 meV between them count as one.", "The values without an axis are for grains of all orientations side by side. In so low a symmetry the axes are the conductivity's principal ones, which are found anew at each doping and temperature. It can conduct under 5% as well along the third as it does at best, so the coefficient there is of little use.", "The highest power factor is sought among the dopings of 10¹⁷ to 10²¹ per cm³ that give the coefficient the carriers' own sign, and leave the Fermi level within 0.5 eV of the gap. At 900 K it is still rising at one of those limits."], "on_the_method": {"known_error": "In our only tests with gaps over 1 eV in r²SCAN, on three oxides and TiCoSb, whose gaps reach 2.2 eV, it fell short of all 14 measured coefficients, typically by a third."}}, "run_times": {"this_property": ["r²SCAN+SOC single point with band energies, 3 runs (8 atoms, 96 k-points): from 7 s (bands at 42 k-points) to 12 s (bands at 159 k-points) on 16 vCPUs (AMD EPYC), summing to 29 s.", "BoltzTraP2, band interpolation and Boltzmann transport (8 atoms, 14 bands, 273 irreducible k-points): 16 s on 4 vCPUs (AMD EPYC).", "BoltzTraP2, band interpolation and search for valleys (8 atoms, 14 bands, 273 irreducible k-points): 7 s on 4 vCPUs (AMD EPYC).", "Together these used 9.3 vCPU-minutes."]}}